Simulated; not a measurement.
{"formula": "Ba3(AsO4)2", "space_group": "R-3m", "property": "orbital make-up of the electronic states", "method": {"name": "r²SCAN, with Löwdin's projections of the states", "program": "our DFT code", "known_error": "In our tests on 61 crystals, our DFT code and VASP agreed within 0.05 eV on a centre and 1 point on a share nine times in ten, but another choice of orbitals often changes a share by 10 to 60% of itself, and typically moves a centre by 0.1 eV, or by 0.3 for an early metal's d and 0.7 for a metal's p."}, "notes": ["Our DFT code projects the states on free atoms' orbitals, made orthogonal by Löwdin's method, and our own script averages over energy, so counts and shares are approximate.", "A shell's centre is the mean energy of the middle 80% of its filled states, over all its element's atoms, and its marks are the means around their 10% and 90% points. Its count includes its share of the bonds, so a formally empty shell has one too.", "What a shell has below the lowest energy that is counted, as in the 2s bands of N, O and F, is left out, so its count can be short.", "Energies are from the valence-band top, and states are counted down to −12 eV, or −17 for Ba 5p and As 4s. A shell may have gaps between its marks, so its centre is a mean and needn't be a level. Weight in a distant band can pull a mark far out, and the centre too.", "The shares of the highest filled and the lowest empty state are means over any states that are degenerate with them. Those within 0.3 eV can differ, since a flatter band nearby can outweigh that state.", "The empty d shell of Ba is projected on for the shares, and not for the counts.", "The d shell of Ba is wide enough to take in part of the neighbours' states, so its weight in the filled states can be too high.", "These states are calculated without spin–orbit coupling, which would split Ba 5p.", "The remaining notes are on the crystal's structure and ground state.", "The gap in r²SCAN is typically 20 to 30% too narrow, by our tests."], "caution": "Some of these results are doubtful; see the notes after them.", "values": {"filled_shells": {"Ba 5p": {"electrons_per_atom": 5.9, "centre_eV": -10.08, "lower_mark_eV": -10.6, "upper_mark_eV": -8.9}, "As 4s": {"electrons_per_atom": 0.5, "centre_eV": -7.22, "lower_mark_eV": -8.6, "upper_mark_eV": -7.0}, "As 4p": {"electrons_per_atom": 1.2, "centre_eV": -3.86, "lower_mark_eV": -4.5, "upper_mark_eV": -3.1}, "O 2p": {"electrons_per_atom": 5.1, "centre_eV": -1.63, "lower_mark_eV": -4.8, "upper_mark_eV": -0.3}}, "shares_within_0.3_eV_of_the_valence_band_top_percent": {"O 2p": 96, "Ba 5d": 2, "the rest": 2}, "shares_within_0.3_eV_of_the_conduction_band_bottom_percent": {"O 2p": 19, "As 4s": 16, "Ba 5d": 2, "the rest": 62}, "shares_of_the_highest_filled_state_percent": {"O 2p": 98, "the rest": 2}, "shares_of_the_lowest_empty_state_percent": {"O 2p": 17, "As 4s": 15, "Ba 5d": 2, "the rest": 66}}, "structure": {"cell": {"a": 5.783, "c": 21.293}, "sites": [["Ba", "3a", 0, 0, 0], ["Ba", "6c", 0, 0, 0.2061], ["As", "6c", 0, 0, 0.4071], ["O", "6c", 0, 0, 0.3279], ["O", "18h", 0.1595, 0.8405, 0.5659]], "relaxed_in": "r²SCAN", "starting_structure": "a measured one from the Crystallography Open Database"}, "ground_state": {"method": "r²SCAN", "program": "our DFT code", "energy_above_hull_meV_per_atom": 0, "magnetic_order": "none"}, "notes_on_the_results": {"notes": ["The highest energy at which Ba 5p holds most of the states is −9.69 eV, and the next band begins 2.00 eV above that.", "The rest of the states lies in shells that aren't named, such as most elements' outer s, or in no orbital, as between the atoms. At the conduction-band bottom it is so large that the named shells are a poor description. Most metals' empty p shells aren't projected on, so their neighbours' counts and shares take in part of that weight."]}, "run_times": {"this_property": ["Our DFT code, r²SCAN single point with density of states, 2 runs (13 atoms, 5×5×5 k-mesh, 12×12×12 k-mesh for the density of states): 17 to 19 s each on 16 vCPUs (AMD EPYC).", "Of these, the runs added for the analysis of the shells used 5.1 vCPU-minutes.", "Of these, the runs added for the analysis of the band edges used 4.5 vCPU-minutes."]}}